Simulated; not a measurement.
{"material": "amorphous SiO₂/largely crystalline HfO₂ with an oxide layer of 50% Nb and 50% Sc", "family": "dipole layers between amorphous silica and largely crystalline hafnia", "design": {"dopant": "Sc", "codopant": "Nb", "share": 50}, "added_cations_1e14_per_cm2": {"Nb": 3.63, "Sc": 3.63}, "method": "Learned potentials made this structure. NEP89 quenched the two films, and PET-MAD relaxed them, and then, with every mass set to 25 u, melted the middle of the stack at 5000 K, held it at 3200 K for 4.5 ps, cooled it to 1400 K in 9 ps and then to 100 K, and relaxed it. r²SCAN at 500 eV (PAW, Γ point, dipole correction) then relaxed it for up to 12 steps, towards 0.12 eV/Å. Atoms tagged 0 stayed where the potentials put them, and those tagged 2 moved as one body. The undoped stacks' and crystalline oxides' values were calculated beforehand in the DFT code, with the same PAW files. A threshold shift is the vacuum step of a blank, which is the same stack with a layer of HfO₂, less this stack's.", "check_against_measurements": "This method missed its check: for six elements, differences between mean shifts were 0.32 V off, where 0.25 was allowed and predicting no change gives 0.44. That supports a large change's direction, and not its size. The other quantities are unchecked. No measured shift was compared for Nb. Measured with Sc alone, in other stacks: −0.05 V for a whole film of its oxide, with fixed charge taken out (Adachi et al., ECS Transactions 11(4), 157, 2007).", "limits": "There is no silicon channel, gate metal or fixed charge, and the layer was put at the interface by hand. The potentials have no explicit long-range electrostatics. PET-MAD's energies favour large dipoles more than r²SCAN's do, so it probably exaggerates differences between layers. The slab's free faces can set its gap. The melt's height is fixed by an assumed volume for each oxide, which the added thickness mostly repeats.", "note": "This is one small glass. Its step scatters from glass to glass by 0.6 to 1.2 V, depending on the layer, so only the mean of many is a prediction. A state's shares are as the DFT code divides it among the atoms, and another division would give other shares.", "zero_of_the_shifts": "The blank only adds HfO₂ to HfO₂, which should shift nothing, yet its vacuum step lies 0.26 ± 0.05 V from that of the stack with no layer, for an unknown cause. So the zero of these shifts is unsure by about that much, and those from the blank were mostly more negative than the measured ones. This layer's mean shift is negative from the blank and positive from the stack with no layer, so the calculation doesn't show which way it moves a threshold.", "threshold_shift_of_all_cells_V": {"mean": -0.1, "standard_error": 0.065, "cells": 128, "mean_from_the_stack_with_no_layer": 0.164}, "r2SCAN": {"vacuum_step_hafnia_less_silica_eV": -0.761, "slab_gap_eV": 2.883, "highest_filled_state_shares": {"Si": 0.0, "O": 0.95, "Hf": 0.05, "Sc": 0.0, "Nb": 0.0}, "lowest_empty_state_shares": {"Si": 0.01, "O": 0.34, "Hf": 0.06, "Sc": 0.01, "Nb": 0.58}, "threshold_shift_V": -0.719, "largest_force_left_eV_per_angstrom": 0.114, "dopants": {"Nb": {"effective_coordination_number": 4.56, "oxygen_bond_angstrom": 1.914, "share_of_its_oxygens_on_Si": 0.22, "share_of_its_oxygens_on_Hf": 0.56}, "Sc": {"effective_coordination_number": 4.99, "oxygen_bond_angstrom": 2.076, "share_of_its_oxygens_on_Si": 0.19, "share_of_its_oxygens_on_Hf": 0.71}}, "Si_O_Si_bridges": 44, "oxygens_on_one_Si": 8, "O_O_bonds": 0}, "structure_from_the_learned_potentials": {"cell_angstrom": [10.5, 10.5, 29.0], "elements": "Si O Si O O O O O O Si O O Si O O O Si O O O Si O O O Si O O O O O Si O Si Si Si Si Si Si O O O O O Si Si O O O Si O O Si O Si Si O O Si O Si O O O O Si O O O O O Si O O Hf O O O O O O O O Hf Hf O Hf O O Hf O O O O O O O O O Hf Hf Hf Hf Hf Hf Hf O Hf O O O O O Hf Hf Hf Hf O O O Hf O O O Hf O O O Hf O O O O O Hf Hf O O O O Hf O Hf O O Sc Nb O Nb Nb O O O Sc Nb O O O O O O Sc O O Sc O O O O", "tags": "001010011000010001111111000001010000111000110110110101100110010001101110211221221112112121212112221212111221111211212211222211222212122112121221111111111111111111111111", "positions_angstrom": [[4.132, 8.754, 5.752], [2.688, 8.373, 5.05], [10.215, 7.291, 12.743], [7.721, 10.191, 6.113], [6.286, 4.371, 16.412], [3.812, 10.216, 6.36], [1.936, 1.716, 5.87], [4.282, 2.655, 10.087], [6.743, 9.067, 10.913], [5.612, 3.394, 6.464], [0.353, 2.418, 7.96], [10.269, 0.332, 6.466], [8.254, 7.881, 8.287], [9.298, 2.723, 10.148], [8.756, 3.938, 7.722], [3.432, 5.638, 8.17], [9.342, 2.672, 8.554], [2.927, 0.488, 10.678], [10.25, 5.684, 12.999], [6.845, 3.418, 10.48], [2.325, 7.106, 11.105], [5.001, 5.101, 10.331], [8.582, 2.778, 12.571], [1.663, 6.101, 9.959], [0.407, 1.832, 6.422], [3.043, 1.366, 8.14], [9.001, 9.326, 8.27], [4.945, 4.82, 6.04], [0.233, 7.231, 5.371], [1.047, 7.686, 11.893], [9.237, 6.753, 5.81], [3.102, 7.972, 9.891], [8.638, 3.799, 6.095], [2.546, 6.866, 8.795], [3.883, 5.871, 6.615], [1.753, 7.31, 5.897], [10.441, 4.779, 14.328], [8.005, 2.491, 11.093], [5.251, 0.331, 9.526], [9.83, 2.774, 5.594], [2.514, 5.866, 5.72], [5.71, 3.415, 8.068], [0.769, 0.778, 14.055], [3.401, 0.275, 12.222], [7.04, 8.724, 5.894], [5.134, 4.793, 13.089], [10.437, 8.092, 14.142], [8.46, 1.379, 8.076], [5.457, 3.687, 9.677], [8.818, 7.714, 12.044], [4.424, 7.41, 6.64], [7.461, 7.647, 11.17], [5.634, 8.903, 5.09], [4.99, 5.783, 11.819], [8.151, 2.873, 14.124], [9.16, 6.843, 7.433], [8.917, 5.226, 5.382], [3.836, 1.198, 9.544], [7.936, 7.182, 9.693], [3.354, 1.25, 6.571], [6.888, 8.104, 7.416], [8.987, 4.114, 14.761], [7.098, 3.296, 5.798], [4.581, 2.198, 6.06], [8.854, 0.055, 7.226], [2.771, 9.528, 12.964], [7.38, 0.997, 11.136], [1.863, 7.658, 7.517], [6.317, 6.739, 11.858], [3.533, 6.518, 12.019], [6.123, 0.021, 10.862], [8.114, 7.74, 5.147], [9.097, 1.554, 23.896], [6.874, 8.456, 18.634], [2.537, 4.956, 20.311], [6.288, 1.552, 23.946], [9.098, 5.057, 23.893], [8.718, 1.702, 15.156], [1.358, 3.303, 22.134], [3.853, 8.553, 23.897], [2.52, 8.578, 20.228], [8.111, 2.952, 17.866], [4.382, 10.055, 16.443], [10.392, 10.301, 23.522], [9.847, 0.769, 17.791], [6.539, 1.46, 18.034], [3.848, 1.559, 23.892], [5.724, 2.987, 19.065], [7.725, 1.554, 22.423], [2.986, 1.666, 20.184], [3.889, 6.802, 21.937], [3.426, 8.606, 17.364], [9.104, 8.555, 23.896], [5.266, 8.737, 19.65], [1.059, 2.131, 16.412], [3.845, 5.057, 23.897], [6.287, 5.052, 23.947], [3.883, 3.31, 21.937], [3.936, 3.601, 19.807], [5.142, 6.803, 23.523], [9.887, 7.376, 16.112], [2.476, 5.055, 22.421], [9.237, 3.278, 19.896], [6.734, 4.759, 18.371], [1.54, 8.356, 18.33], [6.608, 3.304, 22.133], [10.395, 6.804, 23.518], [0.01, 3.427, 18.188], [2.116, 10.4, 18.451], [8.052, 8.554, 20.318], [10.355, 5.085, 20.109], [9.134, 3.302, 21.939], [1.278, 5.047, 18.713], [1.499, 1.72, 18.624], [7.725, 5.054, 22.422], [3.773, 10.045, 19.836], [9.137, 10.302, 21.939], [1.038, 5.054, 23.944], [4.202, 5.83, 15.564], [9.229, 10.411, 19.843], [1.038, 1.552, 23.95], [6.294, 8.555, 23.948], [6.611, 10.303, 22.13], [5.137, 3.304, 23.52], [7.782, 4.703, 20.172], [6.548, 2.738, 14.167], [6.613, 6.805, 22.136], [5.145, 10.302, 23.521], [1.361, 10.304, 22.134], [3.888, 10.3, 21.94], [4.917, 5.391, 18.777], [9.138, 6.805, 21.936], [0.849, 8.712, 16.404], [2.48, 8.555, 22.423], [2.474, 1.554, 22.423], [5.833, 8.149, 16.87], [10.462, 6.726, 18.05], [1.364, 6.805, 22.128], [6.084, 0.898, 16.173], [10.388, 3.302, 23.523], [0.108, 1.561, 20.072], [7.729, 8.554, 22.424], [1.044, 8.552, 23.946], [8.054, 6.978, 14.909], [6.221, 0.594, 14.122], [9.686, 2.201, 16.729], [7.689, 9.829, 14.118], [2.032, 2.026, 14.545], [5.04, 4.3, 14.97], [5.112, 0.24, 12.176], [10.391, 8.831, 19.468], [3.744, 3.04, 15.254], [1.474, 9.508, 14.504], [7.15, 8.503, 15.32], [2.864, 0.348, 15.486], [2.622, 3.424, 18.293], [0.305, 5.642, 15.623], [8.385, 8.745, 16.73], [5.292, 9.389, 14.753], [2.421, 6.501, 18.042], [9.312, 6.872, 19.812], [1.027, 3.6, 14.072], [7.552, 10.358, 18.574], [4.238, 6.738, 17.329], [7.678, 6.589, 18.423], [4.76, 0.509, 18.271], [7.988, 1.644, 20.289], [3.141, 1.67, 13.027]]}, "structure_after_r2SCAN": {"cell_angstrom": [10.5, 10.5, 29.0], "elements": "Si O Si O O O O O O Si O O Si O O O Si O O O Si O O O Si O O O O O Si O Si Si Si Si Si Si O O O O O Si Si O O O Si O O Si O Si Si O O Si O Si O O O O Si O O O O O Si O O Hf O O O O O O O O Hf Hf O Hf O O Hf O O O O O O O O O Hf Hf Hf Hf Hf Hf Hf O Hf O O O O O Hf Hf Hf Hf O O O Hf O O O Hf O O O Hf O O O O O Hf Hf O O O O Hf O Hf O O Sc Nb O Nb Nb O O O Sc Nb O O O O O O Sc O O Sc O O O O", "tags": "001010011000010001111111000001010000111000110110110101100110010001101110211221221112112121212112221212111221111211212211222211222212122112121221111111111111111111111111", "positions_angstrom": [[4.132, 8.754, 5.752], [2.688, 8.373, 5.05], [10.18, 7.482, 12.7], [7.721, 10.191, 6.113], [6.12, 4.795, 16.356], [3.812, 10.216, 6.36], [1.936, 1.716, 5.87], [4.19, 2.81, 10.054], [6.73, 9.213, 10.865], [5.612, 3.394, 6.464], [0.353, 2.418, 7.96], [10.269, 0.332, 6.466], [8.254, 7.881, 8.287], [9.267, 2.76, 10.145], [8.756, 3.938, 7.722], [3.432, 5.638, 8.17], [9.342, 2.672, 8.554], [2.911, 0.622, 10.718], [10.173, 5.886, 13.002], [6.797, 3.502, 10.449], [2.294, 7.207, 11.077], [5.004, 5.23, 10.294], [8.502, 3.081, 12.549], [1.663, 6.137, 9.974], [0.407, 1.832, 6.422], [3.043, 1.366, 8.14], [9.001, 9.326, 8.27], [4.945, 4.82, 6.04], [0.233, 7.231, 5.371], [1.012, 7.826, 11.825], [9.237, 6.753, 5.81], [3.079, 8.024, 9.843], [8.638, 3.799, 6.095], [2.546, 6.866, 8.795], [3.883, 5.871, 6.615], [1.753, 7.31, 5.897], [10.398, 5.009, 14.344], [7.969, 2.627, 11.101], [5.26, 0.509, 9.58], [9.83, 2.774, 5.594], [2.514, 5.866, 5.72], [5.71, 3.415, 8.068], [0.703, 1.03, 13.961], [3.373, 0.44, 12.273], [7.04, 8.724, 5.894], [5.085, 4.955, 13.047], [10.381, 8.303, 14.084], [8.46, 1.379, 8.076], [5.414, 3.786, 9.654], [8.788, 7.906, 12.001], [4.424, 7.41, 6.64], [7.427, 7.792, 11.146], [5.634, 8.903, 5.09], [4.964, 5.931, 11.774], [8.059, 3.142, 14.097], [9.16, 6.843, 7.433], [8.917, 5.226, 5.382], [3.811, 1.313, 9.567], [7.905, 7.234, 9.703], [3.354, 1.25, 6.571], [6.888, 8.104, 7.416], [8.957, 4.308, 14.802], [7.098, 3.296, 5.798], [4.581, 2.198, 6.06], [8.854, 0.055, 7.226], [2.689, 9.714, 13.013], [7.359, 1.136, 11.258], [1.863, 7.658, 7.517], [6.276, 6.901, 11.837], [3.511, 6.664, 11.994], [6.105, 0.168, 10.926], [8.114, 7.74, 5.147], [8.786, 1.82, 23.859], [6.563, 8.692, 18.672], [2.236, 5.231, 20.255], [5.977, 1.818, 23.909], [8.787, 5.323, 23.856], [8.569, 1.9, 15.068], [1.047, 3.569, 22.097], [3.542, 8.819, 23.86], [2.236, 8.848, 20.183], [7.857, 3.215, 17.821], [4.229, 10.331, 16.48], [10.081, 10.567, 23.486], [9.613, 1.021, 17.774], [6.341, 1.717, 18.172], [3.537, 1.825, 23.855], [5.432, 3.291, 19.036], [7.414, 1.82, 22.386], [2.685, 1.942, 20.158], [3.578, 7.068, 21.9], [3.175, 8.863, 17.27], [8.793, 8.821, 23.859], [4.968, 8.998, 19.68], [0.812, 2.378, 16.347], [3.534, 5.323, 23.86], [5.976, 5.318, 23.91], [3.572, 3.576, 21.9], [3.642, 3.887, 19.769], [4.831, 7.069, 23.486], [9.715, 7.632, 16.047], [2.166, 5.32, 22.384], [8.958, 3.549, 19.853], [6.456, 5.042, 18.355], [1.298, 8.625, 18.288], [6.297, 3.57, 22.096], [10.084, 7.069, 23.481], [-0.244, 3.664, 18.145], [1.873, 10.669, 18.408], [7.79, 8.812, 20.304], [10.062, 5.346, 20.032], [8.823, 3.568, 21.902], [1.0, 5.312, 18.638], [1.223, 1.979, 18.609], [7.414, 5.32, 22.385], [3.487, 10.317, 19.832], [8.826, 10.568, 21.902], [0.727, 5.32, 23.907], [3.963, 6.1, 15.414], [8.971, 10.65, 19.808], [0.727, 1.818, 23.913], [5.983, 8.821, 23.911], [6.3, 10.568, 22.094], [4.826, 3.57, 23.484], [7.484, 4.938, 20.154], [6.461, 3.026, 14.185], [6.302, 7.071, 22.099], [4.834, 10.568, 23.484], [1.05, 10.57, 22.097], [3.577, 10.566, 21.903], [4.639, 5.685, 18.71], [8.827, 7.071, 21.899], [0.603, 9.019, 16.377], [2.169, 8.821, 22.386], [2.163, 1.82, 22.386], [5.604, 8.394, 16.861], [10.206, 7.008, 17.996], [1.053, 7.071, 22.092], [5.95, 1.187, 16.259], [10.077, 3.568, 23.486], [-0.198, 1.83, 20.053], [7.419, 8.82, 22.387], [0.734, 8.818, 23.909], [7.89, 7.208, 14.849], [6.15, 0.889, 14.226], [9.448, 2.441, 16.684], [7.553, 10.035, 14.152], [1.949, 2.253, 14.539], [4.886, 4.58, 14.935], [5.078, 0.362, 12.218], [10.137, 9.085, 19.447], [3.635, 3.286, 15.276], [1.354, 9.761, 14.516], [6.965, 8.713, 15.32], [2.696, 0.626, 15.532], [2.35, 3.683, 18.248], [0.224, 5.909, 15.624], [8.2, 8.938, 16.706], [5.144, 9.716, 14.788], [2.167, 6.764, 17.983], [9.06, 7.163, 19.783], [1.004, 3.864, 14.054], [7.332, 10.538, 18.527], [3.959, 6.984, 17.213], [7.411, 6.855, 18.461], [4.547, 0.768, 18.317], [7.641, 1.893, 20.191], [3.146, 1.84, 13.077]]}, "run_times": ["melt and quench of 2 cells with the learned potential PET-MAD, 64 runs (168 atoms): 2,104 to 5,550 s each on 4 vCPUs (AMD EPYC, Intel Xeon).", "r²SCAN relaxation, 128 runs (168 atoms): 101 to 1,248 s each on 16 vCPUs (AMD EPYC, Intel Xeon).", "HSE06 single point, 4 runs (168 atoms): 422 to 907 s each on 16 vCPUs (AMD EPYC, Intel Xeon)."]}